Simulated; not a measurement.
{"formula": "CsErCdTe3", "space_group": "Cmcm", "property": "infrared spectrum", "method": {"name": "r²SCAN+rVV10, from the harmonic vibrations at Γ and the Born charges, with the response to a field in r²SCAN", "program": "our DFT code", "known_error": "In our tests of r²SCAN on 200 measured infrared and Raman lines of 41 crystals, half of the frequencies were within 1.6% and nine in ten within 7%, soft ones worst, but no intensity was compared with a measurement; none of those tests used our PAW files with 4f in the core."}, "notes": ["By symmetry, the optical modes are 5Ag + 4B1g + B2g + 5B3g, seen in Raman spectra alone; 6B1u + 6B2u + 4B3u, seen in infrared spectra alone; and 2Au, seen in neither.", "Only a few kinds of bond are examined in naming a mode's motion, so it may also stretch others.", "The lines are at their harmonic, transverse frequencies. Stability away from Γ wasn't calculated. Intensities are areas, averaged over directions and for a mole of the formula as it's written. A relative one has the largest as 100, and is null where symmetry forbids the line. Brackets give the direction of the field that is absorbed. Only the main shares of the kinetic energy are given.", "The values leave out spin–orbit coupling.", "The remaining notes are on the crystal's structure and ground state.", "Er is calculated as trivalent, with its 4f electrons held in the core, so their moment and levels are left out. Its PAW file is pslibrary's, regenerated with an added f projector that was set by agreement with VASP.", "The gap in r²SCAN+rVV10 is typically 20 to 30% too narrow, by our tests.", "With spin–orbit coupling a gap in r²SCAN+rVV10 is usually too narrow, so it needn't be nearer the real one than the gap without.", "The ground state's values with spin–orbit coupling are our DFT code's without it, plus the changes that VASP finds in r²SCAN, since our DFT code can't add it with our PAW files that hold 4f electrons in the core."], "caution": "Some of these results are doubtful; see the notes after them.", "values": {"infrared_active_lines": 16, "strongest_line_cm-1": 96, "its_intensity_km_per_mol": 246, "total_intensity_km_per_mol": 710, "highest_polar_longitudinal_frequency_cm-1": 176, "lines": [{"frequency_cm-1": 31, "symmetry": "B1u (∥ c)", "relative_intensity": 0, "raman_active": false, "kinetic_energy": "Te 41%, Er 31%, Cs 27%"}, {"frequency_cm-1": 38, "symmetry": "Au", "relative_intensity": null, "raman_active": false, "kinetic_energy": "Te 55%, Er 45%"}, {"frequency_cm-1": 39, "symmetry": "B1g", "relative_intensity": null, "raman_active": true, "kinetic_energy": "Cs 51%, Cd 24%, Te 24%"}, {"frequency_cm-1": 39, "symmetry": "Ag", "relative_intensity": null, "raman_active": true, "kinetic_energy": "Te 40%, Cd 36%, Cs 25%"}, {"frequency_cm-1": 48, "symmetry": "B3g", "relative_intensity": null, "raman_active": true, "kinetic_energy": "Cs 95%"}, {"frequency_cm-1": 50, "symmetry": "B3u (∥ a)", "relative_intensity": 0, "raman_active": false, "kinetic_energy": "Te 32%, Cs 28%, Er 25%"}, {"frequency_cm-1": 54, "symmetry": "B1u (∥ c)", "relative_intensity": 2, "raman_active": false, "kinetic_energy": "Cs 50%, Te 28%, Er 21%"}, {"frequency_cm-1": 55, "symmetry": "B3u (∥ a)", "relative_intensity": 0, "raman_active": false, "kinetic_energy": "Cs 54%, Cd 28%, Te 18%"}, {"frequency_cm-1": 56, "symmetry": "B1g", "relative_intensity": null, "raman_active": true, "kinetic_energy": "Cs 45%, Cd 34%, Te 22%"}, {"frequency_cm-1": 56, "symmetry": "B2u (∥ b)", "relative_intensity": 2, "raman_active": false, "kinetic_energy": "Te 47%, Cd 25%, Er 21%"}, {"frequency_cm-1": 59, "symmetry": "B3g", "relative_intensity": null, "raman_active": true, "kinetic_energy": "Te 60%, Cd 38%"}, {"frequency_cm-1": 64, "symmetry": "Ag", "relative_intensity": null, "raman_active": true, "kinetic_energy": "Cs 72%, Te 18%"}, {"frequency_cm-1": 67, "symmetry": "B1u (∥ c)", "relative_intensity": 13, "raman_active": false, "kinetic_energy": "Te 36%, Er 34%, Cd 24%"}, {"frequency_cm-1": 69, "symmetry": "B2u (∥ b)", "relative_intensity": 13, "raman_active": false, "kinetic_energy": "Cs 75%, Te 15%"}, {"frequency_cm-1": 85, "symmetry": "B2g", "relative_intensity": null, "raman_active": true, "kinetic_energy": "Te 100%"}, {"frequency_cm-1": 87, "symmetry": "B1g", "relative_intensity": null, "raman_active": true, "kinetic_energy": "Te 96%"}, {"frequency_cm-1": 90, "symmetry": "B2u (∥ b)", "relative_intensity": 0, "raman_active": false, "kinetic_energy": "Er 81%"}, {"frequency_cm-1": 96, "symmetry": "Au", "relative_intensity": null, "raman_active": false, "kinetic_energy": "Er 55%, Te 45%"}, {"frequency_cm-1": 96, "symmetry": "B3u (∥ a)", "relative_intensity": 100, "raman_active": false, "kinetic_energy": "Er 54%, Te 45%"}, {"frequency_cm-1": 98, "symmetry": "B3g", "relative_intensity": null, "raman_active": true, "kinetic_energy": "Te 95%"}, {"frequency_cm-1": 104, "symmetry": "B1u (∥ c)", "relative_intensity": 97, "raman_active": false, "kinetic_energy": "Te 58%, Er 33%"}, {"frequency_cm-1": 109, "symmetry": "Ag", "relative_intensity": null, "raman_active": true, "kinetic_energy": "Te 97%"}, {"frequency_cm-1": 121, "symmetry": "B1u (∥ c)", "relative_intensity": 0, "raman_active": false, "kinetic_energy": "Er 51%, Te 46%"}, {"frequency_cm-1": 122, "symmetry": "B3g", "relative_intensity": null, "raman_active": true, "kinetic_energy": "Te 98%"}, {"frequency_cm-1": 124, "symmetry": "B2u (∥ b)", "relative_intensity": 1, "raman_active": false, "kinetic_energy": "Te 97%"}, {"frequency_cm-1": 129, "symmetry": "Ag", "relative_intensity": null, "raman_active": true, "kinetic_energy": "Te 94%"}, {"frequency_cm-1": 130, "symmetry": "B2u (∥ b)", "relative_intensity": 8, "raman_active": false, "kinetic_energy": "Er 56%, Te 40%"}, {"frequency_cm-1": 132, "symmetry": "B1g", "relative_intensity": null, "raman_active": true, "kinetic_energy": "Te 58%, Cd 42%", "motion": "stretches Cd–Te"}, {"frequency_cm-1": 133, "symmetry": "B3u (∥ a)", "relative_intensity": 22, "raman_active": false, "kinetic_energy": "Te 57%, Cd 42%", "motion": "stretches Cd–Te"}, {"frequency_cm-1": 144, "symmetry": "Ag", "relative_intensity": null, "raman_active": true, "kinetic_energy": "Te 52%, Cd 48%", "motion": "stretches Cd–Te"}, {"frequency_cm-1": 164, "symmetry": "B2u (∥ b)", "relative_intensity": 17, "raman_active": false, "kinetic_energy": "Te 45%, Cd 38%, Er 18%", "motion": "stretches Cd–Te"}, {"frequency_cm-1": 168, "symmetry": "B3g", "relative_intensity": null, "raman_active": true, "kinetic_energy": "Cd 56%, Te 44%", "motion": "stretches Cd–Te"}, {"frequency_cm-1": 171, "symmetry": "B1u (∥ c)", "relative_intensity": 13, "raman_active": false, "kinetic_energy": "Cd 49%, Te 43%", "motion": "stretches Cd–Te"}]}, "structure": {"cell": {"a": 4.465, "b": 16.732, "c": 11.707}, "sites": [["Cs", "4c", 0, 0.2511, 0.25], ["Er", "4a", 0, 0, 0], ["Cd", "4c", 0, 0.5416, 0.25], ["Te", "4c", 0, 0.9362, 0.25], ["Te", "8f", 0, 0.3762, 0.5435]], "relaxed_in": "r²SCAN+rVV10", "starting_structure": "a measured one from the Crystallography Open Database"}, "ground_state": {"method": "r²SCAN+rVV10", "program": "our DFT code", "energy_above_hull_meV_per_atom": 0, "magnetic_order_without_4f_moments": "none"}, "notes_on_the_results": {"notes": ["The second strongest line, at 104 cm⁻¹, is 97% as strong as the strongest, so a small error could make them change places.", "The Born charges, as means over directions and each element's atoms, are 1.42 for Cs, 3.52 for Er, 1.56 for Cd and −2.17 for Te. A line's dipole needn't follow from the mean Born charges, since their principal values run from 1.08 to 1.88 for Cs, from 1.69 to 4.51 for Er, from 0.82 to 1.99 for Cd and from −3.22 to −1.20 for Te.", "The remaining notes are on the crystal's structure and ground state.", "The ground state's band edges weren't searched for again with spin–orbit coupling, so its gap with that may be too wide."]}, "run_times": {"this_property": ["Our DFT code, r²SCAN+rVV10 finite-difference Γ-point phonons with their ground state (12 atoms, 48 k-points): 7.5 min on 16 vCPUs (AMD EPYC).", "Our DFT code, r²SCAN DFPT permittivity and Born charges with their ground state (12 atoms, 48 k-points, 256-point k-mesh for the field's response in a reduced basis): 3.3 min on 16 vCPUs (AMD EPYC).", "Together these used 2.9 vCPU-hours."]}}